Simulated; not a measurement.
{"formula": "VO(PO4)", "space_group": "P4/n", "property": "effective masses", "method": {"name": "r²SCAN+rVV10 without spin–orbit coupling or phonons, as the bare bands' conductivity masses, averaged over each edge's carriers at 300 K", "program": "The DFT code and BoltzTraP2 26.3.1"}, "notes": ["A carrier's mass is the harmonic mean over directions.", "The distance to the next band is the least at one k-point, among the states within 0.1 eV of the edge.", "Coordinates of k are in the reciprocal axes of the conventional cell.", "The remaining notes are on the crystal's structure and ground state.", "In our tests on thirteen oxides of pentavalent V, the gap in r²SCAN was from 13% narrower than the measured one to 30% wider, and more often wider."], "caution": "Some of these results are doubtful; see the notes after them.", "structure": {"origin_choice": 2, "cell": {"a": 6.006, "c": 4.243}, "sites": [["V", "2c", 0.25, 0.25, 0.2958], ["P", "2a", 0.25, 0.75, 0], ["O", "2c", 0.25, 0.25, 0.6671], ["O", "8g", 0.05, 0.6961, 0.7903]], "relaxed_in": "r²SCAN+rVV10", "starting_structure": "a calculated one from the Materials Project"}, "values": {"electron_mass_mₑ": 6.2, "electron_masses_by_direction_mₑ": {"in the ab plane": 4.6, "along c": 20}, "electron_density_of_states_mass_mₑ": 6.5, "effective_density_of_conduction_states_at_300_K_per_cm3": 4.1e+20, "conduction_bottom_at": "Z", "distance_to_the_next_conduction_band_eV": 0.23, "hole_mass_mₑ": 7.8, "hole_masses_by_direction_mₑ": {"in the ab plane": 10, "along c": 5.4}, "hole_density_of_states_mass_mₑ": 20, "effective_density_of_valence_states_at_300_K_per_cm3": 2.3e+21, "valence_top_at": "near k = (0.08, 0.4, 0.5)", "distance_to_the_next_valence_band_eV": 0.0}, "ground_state": {"method": "r²SCAN+rVV10", "program": "dft", "energy_above_hull_meV_per_atom": 0, "magnetic_order": "none"}, "notes_on_the_results": {"notes": ["The remaining notes are on the crystal's structure and ground state.", "The crystal's relaxation began in space group P-1 with 14 atoms in the primitive cell, and ended within 0.03 Å of the higher symmetry of space group P4/n."], "on_the_method": {"known_error": "We have no test on bands as narrow as its electrons' and holes', whose masses depend strongly on the functional, and whose real carriers often hop as small polarons."}}, "run_times": {"this_property": ["r²SCAN+rVV10 single point with band energies, 2 runs (14 atoms, 54 k-points): 5 s (bands at 1 k-point) and 10 s (bands at 54 k-points) on 4 vCPUs (Intel Xeon).", "r²SCAN+rVV10 single point with band energies, 4 runs (14 atoms, 54 k-points): from 5 s to 11 s (both of those: bands at 320 k-points) on 16 vCPUs, summing to 32 s.", "BoltzTraP2, band interpolation and Boltzmann transport (14 atoms, 7 bands, 468 irreducible k-points): 7 s on 4 vCPUs (Intel Xeon).", "Together these used 10 vCPU-minutes."]}}